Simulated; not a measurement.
{"subject": "Diffusion of one Zn adatom on Ru(10-10)", "series": ["Adatoms on Ru(10-10), in which the adatom changes", "Zn adatoms on metals' hcp (10-10) faces, in which the substrate's metal changes"], "substrate": "The cell has Ru₆₄ and one adatom, in 10.76 × 8.49 Å at 90°, and is 23.3 Å high. It was cut from the hcp crystal (a = 2.691 Å in PBEsol, and r²SCAN+rVV10's c/a of 1.577), with close-packed rows along x, and its lowest 24 atoms are held. The clean slab was relaxed in each semilocal method, also from one random shake, which found nothing lower by over 0.02 eV. No other reconstruction was tried, whatever the real face does.", "method": {"PBEsol": "Plane-wave PAW in the DFT code, with a cutoff of 420 eV (the middle of a smooth one), 3 × 4 k-points shifted off Γ, Gaussian smearing of 0.15 eV extrapolated to zero, and a dipole correction. Sites and saddles were run without spin, unless a test of each found a lower magnetic state. Each site and saddle is converged to 0.03 eV/Å on DFT's own forces, and each saddle's DFT curvature along its path is negative or nearly zero, unless a doubt says otherwise. Forces had an SCF tolerance of 1e-6 eV an atom, which is looser than the default. Each energy had the default, and the program's search for lower electronic states. In a magnetic slab that search keeps the order of the slab's moments.", "r²SCAN+rVV10": "Converged in the same way at its own lattice constant (+0.2%), with a cutoff of 450 eV. Its points began at PBEsol's, and it had no search of its own for other sites or paths.", "RPBE": "Converged in the same way at its own lattice constant (+1.6%), with a cutoff of 420 eV. Its points began at PBEsol's, and it had no search of its own for other sites or paths.", "search": "The learned potential PET-MAD-S v1.6.0, corrected to this case's 34 PBEsol points, proposed the structures. From 10 unlike places it found 2 sites and traced 3 paths between sites, and 1 exchange with one surface atom, of which DFT followed the lowest if it came within about 0.6 eV of the hops. Every energy here is DFT's, but which sites a saddle joins, and the stability of each point in other directions, rest on that corrected potential. An exchange that DFT didn't follow can still end far below the adatom's lowest site.", "left_out": "The energies have no zero-point or thermal part, and no spin–orbit coupling. The cell is neutral, and the surface has no defects but those named."}, "known_errors": ["Against 87 measured barriers on flat faces, mostly of metals, r²SCAN+rVV10's median error is 26% (0.08 eV), more often too high than too low, which misses our mark of 20%. Between cases that share an adatom or a substrate and differ by over 0.1 eV, it has the right order in 169 of 186 pairs, with a mean error of 47% of the mean difference. The measurements have errors too, and those of different laboratories sometimes differ severalfold. On the 67 that all three have, the median errors are 25% in r²SCAN+rVV10, 26% in PBEsol and 19% in RPBE.", "Against 26 measured adsorption energies of metal atoms, nearly all on metals, r²SCAN+rVV10's median error is 26% (0.53 eV; always guessing the measured median gives 15%), and it binds too strongly in 21. That misses our mark of 10%.", "A harder search from other starts, begun on another potential, was made for 24 random cases of this sort. It changed none of 31 barriers by over 0.03 eV, and 2 more had a value in only one of the searches. Rearranged structures are only met by chance, and it met one over 0.1 eV below the usual search's lowest in 1 of those cases. In one its lowest site was 1.6 eV (20%) higher.", "In 15 random cases on flat metals, two more layers with a finer k-mesh and more vacuum changed barriers by a mean of 0.01 eV (2% of their mean size) and at most 0.03 eV, and adsorption energies by a mean of 0.04 eV (1% or less of their mean size) and at most 0.14 eV. In 1 case the larger cell gave no barrier. In one more the two cells' lowest sites were unlike structures, 2.8 eV apart.", "In 11 random cases on flat metals, a wider cell changed barriers by a mean of 0.01 eV (3% of their mean size) and at most 0.07 eV, and adsorption energies by a mean of 0.04 eV (1% of their mean size) and at most 0.11 eV. In one more the two cells' lowest sites were unlike structures, 1.1 eV apart."], "meanings": "An adsorption energy is from the clean slab and the free atom, and is negative where the atom binds. A barrier for hopping is the highest saddle on the lowest route that was found from the adatom's lowest site to a copy of it, less that site's energy. A structure counts as rearranged, and not as a site, if an atom of the slab has left its place, or if the adatom lies over 2 Å below where it would touch the slab from above (by covalent radii).", "doubts": ["Some of these results are doubtful; see the notes after them."], "energies_eV": {"barrier for hopping, in the easiest direction": {"PBEsol": 0.287, "r²SCAN+rVV10": 0.312, "RPBE": 0.232}, "adsorption energy": {"PBEsol": -2.301, "r²SCAN+rVV10": -2.413, "RPBE": -1.47}}, "not_found": ["PBEsol has no barrier for hopping in any other direction, as it didn't converge on a saddle at the top of the path."], "agreement_between_methods": ["The barrier for hopping spans 0.080 eV among these 3 methods, or 29% of their mean size.", "The adsorption energy spans 0.943 eV among these 3 methods, or 46% of their mean size.", "They agree on the sign of each energy that more than one of them gives."], "rates_per_second": {"about": "At 25, 100, 250 and 400 °C, for crossing one copy of that saddle from the site that its barrier counts from, by transition-state theory with no tunnelling or recrossing. Every method takes PBEsol's prefactors, which treat the adatom alone, on a held slab, as a quantum harmonic oscillator. The prefactors haven't been checked against measurements, and an error of 0.1 eV in a barrier changes a rate 49-fold at 25 °C and 5.6-fold at 400 °C.", "hopping, in the easiest direction": {"prefactor": "4.3e12, 4.2e12, 4.2e12, 4.2e12 (from vibrations of 2.4, 3.6 and 5.4 THz at the site, and 2.0 and 5.7 THz across the saddle)", "PBEsol": "6.0e7, 5.7e8, 7.3e9, 3.0e10", "r²SCAN+rVV10": "2.3e7, 2.6e8, 4.2e9, 1.9e10", "RPBE": "5.1e8, 3.1e9, 2.5e10, 7.7e10", "fastest_over_slowest": "23, 12, 5.9, 4"}}, "routes_in_PBEsol": {"barrier for hopping, in the easiest direction": "The route runs along the close-packed rows. On the corrected potential the route has 2 moves, of 1.5 and 1.4 Å, and advances by (-2.7, 0.0) Å."}, "sites_and_saddles_in_PBEsol": {"lowest site": {"place": "a long bridge, in the trough", "nearest_neighbours_A": "2 Ru at 2.57, 2 Ru at 2.59", "height_over_the_clean_slab's_outermost_atom_A": 1.49, "most_displaced_atom_of_the_slab": "Ru, by 0.05 Å", "adatom's_Bader_charge_e": 0.22, "adatom's_Hirshfeld_moment_muB": 0.0, "change_in_the_work_function_eV": -0.19, "atoms_around_the_adatom_A": "Zn 0.00 0.00 0.00; Ru 1.39 0.00 -2.17; Ru -1.39 0.00 -2.17; Ru 0.00 -2.14 -1.46; Ru 0.00 2.14 -1.46; Ru 2.70 2.12 -1.47; Ru 2.70 -2.12 -1.47; Ru -2.70 2.12 -1.47; Ru -2.70 -2.12 -1.47"}, "saddle of the hop in the easiest direction": {"energy_over_the_lowest_site_eV": 0.287, "place": "0.5 Å from a hollow of the trough", "nearest_neighbours_A": "1 Ru at 2.44, 2 Ru at 2.66", "height_over_the_clean_slab's_outermost_atom_A": 1.63, "most_displaced_atom_of_the_slab": "Ru, by 0.10 Å", "adatom's_Bader_charge_e": 0.21, "adatom's_Hirshfeld_moment_muB": 0.0, "change_in_the_work_function_eV": -0.22, "adatom's_rough_share_of_the_motion_along_the_path": 0.97, "atoms_around_the_adatom_A": "Zn 0.00 0.00 0.00; Ru 0.00 0.52 -2.38; Ru -1.34 -1.66 -1.60; Ru 1.34 -1.66 -1.60; Ru -1.34 2.60 -1.61; Ru 1.34 2.60 -1.61; Ru 2.69 0.48 -2.28; Ru -2.69 0.48 -2.28; Ru 0.00 -1.65 -3.83"}}, "clean_surface": {"work_function_eV": {"PBEsol": 4.86, "r²SCAN+rVV10": 4.87, "RPBE": 4.57}, "top_layer's_d_band_centre_from_the_Fermi_level_eV": {"PBEsol": {"Ru": -1.56}}, "largest_Hirshfeld_moment_of_an_atom_muB": {"PBEsol": 0.0, "r²SCAN+rVV10": 0.99, "RPBE": 0.15}}, "free_atom": {"moment_muB": {"PBEsol": 0.0, "r²SCAN+rVV10": 0.0, "RPBE": 0.0}}, "notes_on_the_results": {"doubts": ["In PBEsol the routes are those of an earlier round of the search. The last round's corrected potential lost one of them, or put its site or top at a point that DFT hadn't converged, within 0.1 eV.", "For the lowest site and clean slab, the program warned in RPBE that it couldn't confirm the electronic state as the lowest.", "The clean slab is magnetic in r²SCAN+rVV10 (up to 0.99 μB on an atom) and RPBE (up to 0.15 μB on an atom), but not in PBEsol. That magnetism may be an error of the functional, which its values then carry."]}, "run_times": ["r²SCAN+rVV10 relaxation of a bulk metal in the DFT code (2 atoms): 12 s on 8 vCPUs (AMD EPYC).", "r²SCAN+rVV10 relaxation of a clean slab (64 atoms): 2,455 s on 16 vCPUs (AMD EPYC).", "PBEsol relaxation of a bulk metal in the DFT code (2 atoms): 8 s on 8 vCPUs (AMD EPYC).", "PBEsol relaxation of a clean slab, 2 runs (64 atoms): 76 to 280 s each on 16 vCPUs (AMD EPYC).", "search for sites and paths on the learned potential PET-MAD-S v1.6.0 (65 atoms): 122 s on 8 vCPUs (AMD EPYC).", "PBEsol single points that steer the search in the DFT code, 2 runs (65 atoms): 15 to 17 s each on one H100.", "search for sites and paths on the learned potential PET-MAD-S v1.6.0, corrected to the DFT points so far, 7 runs (65 atoms): 100 to 293 s each on 8 vCPUs (AMD EPYC, Intel Xeon).", "PBEsol points that settle a minimum, and its search for lower states, in the DFT code, 3 runs (65 atoms): 31 to 50 s each on one H100.", "PBEsol points that settle a saddle, and its search for lower states, in the DFT code, 6 runs (65 atoms): 32 to 87 s each on one H100.", "PBEsol single point of a clean slab, with the search for lower states, in the DFT code (64 atoms): 304 s on 16 vCPUs (AMD EPYC).", "PBEsol states of a free atom in the DFT code (1 atoms): 11 s on 8 vCPUs (AMD EPYC).", "PBEsol single points for the adatom's vibrations in the DFT code, 2 runs (65 atoms): 21 s each on one H100.", "r²SCAN+rVV10 single point of a clean slab, with the search for lower states, in the DFT code (64 atoms): 448 s on 16 vCPUs (AMD EPYC).", "r²SCAN+rVV10 states of a free atom in the DFT code (1 atoms): 23 s on 8 vCPUs (AMD EPYC).", "r²SCAN+rVV10 points that settle a minimum, and its search for lower states, in the DFT code (65 atoms): 41 s on one H100.", "r²SCAN+rVV10 points that settle a saddle, and its search for lower states, in the DFT code (65 atoms): 50 s on one H100.", "RPBE relaxation of a bulk metal in the DFT code (2 atoms): 8 s on 8 vCPUs (AMD EPYC).", "RPBE relaxation of a clean slab, 2 runs (64 atoms): 275 to 700 s each on 16 vCPUs (AMD EPYC).", "RPBE single point of a clean slab, with the search for lower states, in the DFT code (64 atoms): 971 s on 16 vCPUs (AMD EPYC).", "RPBE states of a free atom in the DFT code (1 atoms): 7 s on 8 vCPUs (AMD EPYC).", "RPBE points that settle a minimum, and its search for lower states, in the DFT code (65 atoms): 55 s on one H100.", "RPBE points that settle a saddle, and its search for lower states, in the DFT code (65 atoms): 62 s on one H100."]}